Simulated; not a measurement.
{"formula": "Cs2(NH3)H2", "space_group": "Cm", "property": "refractive index and optical absorption", "method": {"name": "r²SCAN by independent particles, moved to HSE06's gap, without excitons, local fields, phonons or spin–orbit coupling", "program": "dft", "known_error": "In our tests on 54 crystals with direct gaps over 1.2 eV, it missed the refractive index measured below the gap by 3% on average, while Abbe numbers were about a quarter too high, and absorption near the edge was often only half the measured."}, "notes": ["The onsets share the error of HSE06's gap. In our tests on 150 semiconductors to which it gave 1 to 4 eV, HSE06 missed the measured gap by 0.3 eV on average, and was up to about 1 eV too narrow in ionic ones.", "Coordinates of k are in the reciprocal axes of the conventional cell.", "The remaining notes are on the crystal's structure and ground state.", "The gap in r²SCAN is typically 20 to 30% too narrow, by our tests."], "values": {"refractive_index_at_long_wavelengths": 1.63, "electronic_permittivity": 2.65, "refractive_index_at_589_nm": 1.67, "refractive_index_at_589_nm_by_polarisation": {"at 34° from c": 1.66, "along b": 1.67, "at 40° from a": 1.68}, "birefringence_at_long_wavelengths": 0.017, "birefringence_at_589_nm": 0.017, "abbe_number": 19, "onset_of_direct_absorption_at_1_per_μm_eV": 4.0, "onset_above_band_gap_eV": 0.08, "onset_of_direct_absorption_at_10_per_μm_eV": 4.33, "direct_absorption_at_589_nm_per_μm": 0, "efficiency_of_an_ideal_solar_cell_0.5_μm_thick_by_direct_absorption_percent": 0.0}, "structure": {"cell": {"a": 10.442, "b": 4.483, "c": 7.153, "beta": 96.34}, "sites": [["Cs", "2a", 0, 0, 0], ["Cs", "2a", 0.2964, 0, 0.3979], ["N", "2a", 0.555, 0, 0.6943], ["H", "2a", 0.0092, 0, 0.4407], ["H", "2a", 0.6345, 0, 0.7919], ["H", "2a", 0.7172, 0, 0.0789], ["H", "4b", 0.0562, 0.315, 0.6089]], "relaxed_in": "r²SCAN", "starting_structure": "a calculated one from the Alexandria database"}, "ground_state": {"method": "r²SCAN", "program": "dft", "energy_above_hull_meV_per_atom": 34, "magnetic_order": "none"}, "notes_on_the_results": {"notes": ["Every transition is moved up by 0.57 eV, which makes the least direct gap 3.98 eV, as in HSE06. The band gap in HSE06 is 3.91 eV, and without phonons nothing is absorbed between the two.", "The transition across r²SCAN's least direct gap, at the zone-boundary point k = (1, 0, −0.5), is allowed: its Kane energy 2|p|²/m is 1.09 eV, as a mean over polarisations.", "Some polarisation reaches 1 per μm at 3.98 eV, and at 4.25 eV all of them do, a spread of 0.27 eV. The first polarisation lies at 40° from c and the last along b, 90° apart.", "Up to 11 eV, the mean ε₂, smoothed by 0.1 eV, has peaks of 2.7 at 4.6 eV, 2.0 at 5.2 eV and 2.2 at 7.5 eV.", "The remaining notes are on the crystal's structure and ground state.", "The crystal's relaxation began in space group P1 with 8 atoms in the primitive cell, and ended within 0.03 Å of the higher symmetry of space group Cm."]}, "run_times": {"this_property": ["HSE06 single point with band energies (8 atoms, 40 k-points, bands at 9 k-points): 6 s on 16 vCPUs (AMD EPYC).", "r²SCAN single point with independent-particle optics (8 atoms, 120 k-points, 60-point k-mesh for the optics, 47 bands, k·p interpolation between the k-points): 37 s on 4 vCPUs (Intel Xeon).", "r²SCAN single point with independent-particle optics (8 atoms, 120 k-points, 1 k-point for the optics, 16 empty bands): 21 s on 4 vCPUs (Intel Xeon).", "Together these used 5.5 vCPU-minutes."]}}